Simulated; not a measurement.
{"formula": "CoPd2", "space_group": "I4/mmm", "property": "orbital make-up of the electronic states", "method": {"name": "r²SCAN, with Löwdin's projections of the states", "program": "our DFT code", "known_error": "In our tests on 61 crystals, our DFT code and VASP agreed within 0.05 eV on a centre and 1 point on a share nine times in ten, but another choice of orbitals often changes a share by 10 to 60% of itself, and typically moves a centre by 0.1 eV, or by 0.3 for an early metal's d and 0.7 for a metal's p."}, "notes": ["Our DFT code projects the states on free atoms' orbitals, made orthogonal by Löwdin's method, and our own script averages over energy, so counts and shares are approximate.", "A shell's centre is the mean energy of the middle 80% of its filled states, over all its element's atoms, and its marks are the means around their 10% and 90% points. Its count includes its share of the bonds, so a formally empty shell has one too.", "Energies are from the Fermi level, and states are counted down to −12 eV. A shell may have gaps between its marks, so its centre is a mean and needn't be a level. Weight in a distant band can pull a mark far out, and the centre too.", "Densities of states are of both spins, and are converged to about 5%, except beside narrow peaks and in dips. Those at the Fermi level are averaged over about 0.1 eV, so beside a steep edge they take in its tail.", "The rest of the states lies in shells that aren't named, such as most elements' outer s, or in no orbital, as between the atoms. Most metals' empty p shells aren't projected on, so their neighbours' counts and shares take in part of that weight.", "The remaining notes are on the crystal's structure and ground state.", "r²SCAN can give a metal moments that are too large, or that the real one lacks, and can choose the wrong order."], "structure": {"cell": {"a": 2.705, "c": 11.303}, "sites": [["Co", "2a", 0, 0, 0], ["Pd", "4e", 0, 0, 0.3421]], "relaxed_in": "r²SCAN", "starting_structure": "a calculated one from the Alexandria database"}, "values": {"filled_shells": {"Co 3d": {"electrons_per_atom": 7.6, "centre_eV": -2.8, "lower_mark_eV": -4.9, "upper_mark_eV": -0.6}, "Pd 4d": {"electrons_per_atom": 9.3, "centre_eV": -2.97, "lower_mark_eV": -5.0, "upper_mark_eV": -1.0}}, "states_at_the_fermi_level_per_eV_per_atom": 0.68, "mean_states_per_eV_per_atom_in_ranges_from_the_fermi_level": {"−1.5 to 0 eV": 1.4, "−0.3 to 0 eV": 0.76, "0 to 0.3 eV": 0.69, "0 to 1.5 eV": 0.77}, "shares_at_the_fermi_level_percent": {"Co 3d": 49, "Pd 4d": 36, "the rest": 15}, "states_at_the_fermi_level_per_eV_per_atom_of_its_element": {"Co 3d": 0.99, "Pd 4d": 0.36}}, "ground_state": {"method": "r²SCAN", "program": "our DFT code", "energy_above_hull_meV_per_atom": 0, "magnetic_order": "ferromagnetic"}, "notes_on_the_results": {"notes": ["Within 1.5 eV of the Fermi level the density of states, per eV and atom and averaged over about 0.1 eV, is highest (2.12) at −1.40 eV. Within 1.5 eV of the Fermi level it is lowest (0.30) at the upper end of that range."]}, "run_times": {"this_property": ["Our DFT code, r²SCAN single point with density of states (3 atoms, 13×13×13 k-mesh, 25×25×25 k-mesh for the density of states, spin-polarised): 20 s on 16 vCPUs (AMD EPYC)."]}}